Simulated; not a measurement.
{"formula": "Ag3MnSc3S8", "space_group": "R-3m", "property": "phonon spectrum", "method": {"name": "harmonic phonons by finite displacements in r²SCAN", "program": "Our DFT code for the forces and phonopy 4.13 for the interpolation, with our own scripts for the force constants and sums", "known_error": "In our tests of r²SCAN, 11 of 136 crystals with a measured structure had an imaginary mode, and in 7 crystals whose lowest mode was at 20i to 73i cm⁻¹, VASP's lay within 9 cm⁻¹ of it."}, "notes": ["The force constants are from frozen waves at 4 distinct wavevectors, on a superlattice that is at least 14 Å across.", "The zone's boundary is listed only where a wave doubles the cell.", "The dispersion's lines are in the reciprocal axes of the conventional cell, and run from Γ up to the wave that doubles the primitive cell. A point with * is interpolated, which is least sure for the lowest branches, and can make a real mode imaginary. Without the LO–TO splitting, its longitudinal modes may be too low at ζ = 0, and any interpolated point is less sure.", "A negative frequency is an imaginary one.", "Wavevectors q are in the reciprocal axes of the conventional cell.", "The remaining notes are on the crystal's structure and ground state.", "r²SCAN can choose the wrong magnetic order, or give one to a crystal that really has none."], "caution": "Some of these results are doubtful; see the notes after them.", "values": {"has_imaginary_modes": true, "most_imaginary_frequency_cm-1": -22, "most_imaginary_at": "Γ", "highest_frequency_cm-1": 356, "optical_frequencies_at_gamma_cm-1": [-22, 19, 19, 33, 33, 47, 54, 54, 105, 115, 115, 118, 131, 136, 136, 179, 179, 206, 206, 207, 211, 211, 213, 216, 216, 216, 228, 228, 233, 233, 241, 262, 270, 291, 291, 308, 309, 309, 311, 311, 325, 332], "frequencies_at_zone_boundary_cm-1": {"q = (0, 0, 3/2)": [-17, 16, 16, 24, 24, 38, 38, 60, 73, 73, 91, 104, 111, 111, 115, 132, 132, 136, 175, 175, 199, 212, 212, 215, 215, 222, 222, 225, 232, 232, 235, 235, 236, 246, 260, 265, 286, 286, 300, 301, 301, 309, 309, 309, 356], "q = (0, 1/2, 1)": [-13, 11, 11, 29, 32, 41, 60, 65, 66, 93, 95, 99, 102, 107, 124, 134, 159, 168, 172, 174, 202, 206, 210, 210, 214, 218, 231, 235, 250, 254, 256, 256, 260, 262, 272, 278, 279, 279, 281, 295, 302, 303, 313, 318, 321], "q = (1/2, 0, 1/2)": [-7, 16, 26, 35, 43, 48, 61, 64, 67, 79, 82, 88, 89, 95, 118, 135, 157, 164, 170, 173, 192, 210, 216, 220, 220, 228, 230, 232, 252, 253, 254, 254, 256, 258, 260, 277, 277, 281, 283, 291, 298, 298, 300, 331, 352]}, "dispersion_cm-1": {"(ζ, 0, 0)": {"ζ = 0": [-22, 0, 0, 0, 19, 19, 33, 33, 47, 54, 54, 105, 115, 115, 118, 131, 136, 136, 179, 179, 206, 206, 207, 211, 211, 213, 216, 216, 216, 228, 228, 233, 233, 241, 262, 270, 291, 291, 308, 309, 309, 311, 311, 325, 332], "ζ = 3/4*": [-15, 19, 22, 35, 36, 50, 51, 64, 66, 73, 92, 101, 103, 104, 117, 125, 140, 149, 173, 184, 197, 211, 213, 216, 222, 226, 226, 227, 230, 235, 236, 252, 253, 258, 266, 271, 280, 285, 287, 290, 292, 304, 311, 329, 346], "ζ = 3/2": [-13, 11, 11, 29, 32, 41, 60, 65, 66, 93, 95, 99, 102, 107, 124, 134, 159, 168, 172, 174, 202, 206, 210, 210, 214, 218, 231, 235, 250, 254, 256, 256, 260, 262, 272, 278, 279, 279, 281, 295, 302, 303, 313, 318, 321]}, "(ζ, ζ, 0)": {"ζ = 0": [-22, 0, 0, 0, 19, 19, 33, 33, 47, 54, 54, 105, 115, 115, 118, 131, 136, 136, 179, 179, 206, 206, 207, 211, 211, 213, 216, 216, 216, 228, 228, 233, 233, 241, 262, 270, 291, 291, 308, 309, 309, 311, 311, 325, 332], "ζ = 1/3*": [-5, -2, 22, 28, 41, 42, 64, 65, 70, 80, 86, 92, 112, 112, 116, 126, 152, 154, 184, 187, 187, 211, 211, 224, 224, 227, 228, 236, 239, 252, 255, 256, 257, 267, 270, 276, 277, 279, 289, 291, 293, 300, 317, 325, 330], "ζ = 1/2": [-13, 11, 11, 29, 32, 41, 60, 65, 66, 93, 95, 99, 102, 107, 124, 134, 159, 168, 172, 174, 202, 206, 210, 210, 214, 218, 231, 235, 250, 254, 256, 256, 260, 262, 272, 278, 279, 279, 281, 295, 302, 303, 313, 318, 321]}, "(0, 0, ζ)": {"ζ = 0": [-22, 0, 0, 0, 19, 19, 33, 33, 47, 54, 54, 105, 115, 115, 118, 131, 136, 136, 179, 179, 206, 206, 207, 211, 211, 213, 216, 216, 216, 228, 228, 233, 233, 241, 262, 270, 291, 291, 308, 309, 309, 311, 311, 325, 332], "ζ = 3/4*": [-20, 10, 10, 23, 23, 36, 36, 54, 60, 63, 63, 107, 113, 113, 116, 133, 134, 134, 177, 177, 200, 210, 210, 213, 213, 220, 221, 221, 228, 228, 230, 233, 233, 239, 261, 269, 290, 290, 301, 303, 303, 311, 311, 319, 345], "ζ = 3/2": [-17, 16, 16, 24, 24, 38, 38, 60, 73, 73, 91, 104, 111, 111, 115, 132, 132, 136, 175, 175, 199, 212, 212, 215, 215, 222, 222, 225, 232, 232, 235, 235, 236, 246, 260, 265, 286, 286, 300, 301, 301, 309, 309, 309, 356]}}, "density_of_states": {"bin_width_cm-1": 20, "percent_of_modes": [3, 6, 4, 6, 5, 6, 4, 2, 4, 4, 9, 10, 9, 8, 9, 4, 3, 1], "percent_imaginary": 2.2}, "mean_frequency_cm-1": null, "zero_point_energy_meV_per_atom": null, "vibrational_entropy_J_per_K_mol_atoms": null, "isochoric_heat_capacity_J_per_K_mol_atoms": null}, "structure": {"cell": {"a": 7.359, "c": 19.335}, "sites": [["Ag", "9d", 0.5, 0, 0.5], ["Mn", "3a", 0, 0, 0], ["Sc", "9e", 0.5, 0, 0], ["S", "6c", 0, 0, 0.2596], ["S", "18h", 0.1547, 0.8453, 0.071]], "relaxed_in": "r²SCAN", "starting_structure": "a calculated one from the Alexandria database"}, "ground_state": {"method": "r²SCAN", "program": "our DFT code", "energy_above_hull_meV_per_atom": 54, "magnetic_order": "antiferromagnetic"}, "notes_on_the_results": {"notes": ["No Born charges could be had, so the LO–TO splitting is left out near Γ, and the top of each band of modes may be too low. So may the highest frequency, and any gap between the bands may be too wide or not be real.", "There are imaginary modes at 4 of the 4 wavevectors that were calculated. The lowest calculated mode is 22i cm⁻¹ at Γ. It has 98% of its kinetic energy on Ag, and moves the atoms mostly perpendicular to c. Ag moves furthest. So the crystal would probably distort at 0 K, unless zero-point motion prevents it. Heat can make such a structure stable, which harmonic phonons can't show.", "The sums over the modes don't count as values, since they need every mode to be real. With every imaginary mode, which is 2.2% of all, taken as a real one of the same size, the sums over the zone give a mean frequency of 182 cm⁻¹, a zero-point energy of 33.9 meV per atom, and at 298 K an entropy of 35.7 and a heat capacity of 23.0 J/(K·mol of atoms).", "The forces are those of its calculated antiferromagnetic order at 0 K.", "The remaining notes are on the crystal's structure and ground state.", "Without a U, the gap in r²SCAN of a compound with moments on an open d shell can be several times too narrow."]}, "run_times": {"this_property": ["Our DFT code, r²SCAN single point, 50 runs (spin-polarised): from 21 s (30 atoms, 108 k-points) to 13 min (60 atoms, 54 k-points) on 16 vCPUs, summing to 4.8 h.", "Our DFT code, PBEsol+U single point, 6 runs (30 atoms, 25 k-points, spin-polarised): 20 s to 2.3 min each on 4 vCPUs (Intel Xeon), summing to 6.7 min.", "Our DFT code, PBEsol+U single point (30 atoms, 196 k-points, spin-polarised): 55 s on 16 vCPUs (Intel Xeon).", "Our DFT code, PBEsol+U search for the lowest filling of the orbitals (30 atoms, 4 k-points, spin-polarised, light settings): 67 s on 4 vCPUs (Intel Xeon).", "Our DFT code, PBEsol+U relaxation (30 atoms, 64 k-points, spin-polarised, 6 steps): 67 s on 16 vCPUs (Intel Xeon).", "Our DFT code, PBEsol+U single point with band energies (30 atoms, 196 k-points, bands at 48 k-points, spin-polarised): 77 s on 16 vCPUs (Intel Xeon).", "phonopy, phonon spectrum and thermal properties from given force constants (15 atoms): 2 s on 4 vCPUs (Intel Xeon).", "phonopy, phonon density of states from given force constants (15 atoms): 2 s on 4 vCPUs (Intel Xeon).", "phonopy, phonon dispersion from given force constants (15 atoms): 1 s on 4 vCPUs (Intel Xeon).", "Together these used 78 vCPU-hours."]}}